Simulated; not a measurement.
{"title": "The resistivity that dilute C adds to HfSi", "method": "Plane-wave PAW DFT in our DFT code, at 570 eV with a Fermi–Dirac smearing of 0.1 eV. In a small cell of 64 sites, r²SCAN relaxed each defect from one or more shaken starts with no symmetry, and the lowest end was searched for lower electronic and magnetic states in each functional but LAK, which is run without spin, and only where r²SCAN finds no moment. A moment that gains under 0.01 eV is dropped. That form, and up to two within 0.2 eV of it, were then relaxed with their symmetry held in a large cell of 192 sites at the crystal's own lattice, which chose between them. The resistivity is that of a lone defect in the infinite metal, to all orders in the large cell's self-consistent potential (on 3×3×3 k-points), and is averaged over its equivalent sites and orientations. One at.% is one defect for each 100 of the crystal's atoms. At the Hf site, a separate search in that small cell began with the guest in holes beside the empty site, or in the place of an unlike neighbour that had moved onto it. A few of its lowest new ends were further starts, and were ranked in the large cell too. One is taken if it's lower by about 0.02 eV or more. PBEsol, RPBE and LAK take the same structure, scaled to their own volume of the crystal. It's the cold, dilute limit, with no phonons, clusters or Kondo effect, and with no spin–orbit coupling unless that is named.", "our tests": "In our r²SCAN tests on about ten symmetric defects in six good metals, a denser mesh or a smearing of 0.04 eV changed the resistivity by at most 2%, and a cell of half the size by at most 4% (or 5% for one very weak scatterer). On 28 impurities' places, about twice as many fresh starts of the same kinds found nothing lower by more than about 0.01 eV, but other kinds of start often did. The functionals' spread is no bound on the error. Every guest between the sites also had a separate search, which began with it in a host atom's place. That found a lower form for about one in twelve, all in compounds, and their records give that form or tell of it. About half of all the guests between the sites also had a wider search in VASP, which led to a form lower than ours for about 4% of them, so some of the rest probably have one too. Where H, B, C, N, O, F, P, S, Cl or Ar stands for a host atom, it was also searched from farther off that site. That found a lower form or pair at about one site in five, as their records say. Other guests had that search only in a few roomy hosts. About 600 of the searched sites also had a wider search in VASP, which led to a still lower form or pair at about 4% of them, so some of the rest probably have one too.", "lab check": "This method passed its lab check on elemental metals. The main method differed from the measured residual resistivities of 67 solutes and vacancies, in 12 elemental metals, by 30% on average, where our limit for passing is 35%. The 6 vacancies were off by a factor of 1.6 on average (5 too high), and the 12 solutes in cobalt by a factor of 1.6 on average (11 too low). The worst was a magnetic solute, too low by a factor of 4.9 in r²SCAN, but within a quarter in three other functionals. The main method differed from 6 less certain values, among them Ru's only two, by a factor of 2.3 on average. We found no measurement for Rh, Ir or a compound.", "host": {"formula": "HfSi", "structure": "FeB type", "space group": "Pnma (62)", "a, b and c in r²SCAN, Å": [6.869, 3.771, 5.227]}, "defects": [{"defect": "C between the sites", "the added resistivity in the dilute limit, in µΩ·cm per at.%, as a mean over directions": {"r²SCAN": 60.4, "PBEsol": 56.2, "RPBE": 60.0, "LAK": 65.1}, "the methods' range, as % of their mean": 15, "that resistivity along each axis, in r²SCAN": {"a": 58.0, "b": 55.0, "c": 68.1}, "that resistivity from the small cell, in r²SCAN": {"relaxed": 62.1, "relaxed, with spin–orbit coupling": 99.2}, "the relaxed defect, in r²SCAN": {"nearest atoms' distances from it, Å (and those of their sites in the perfect crystal)": ["1 Hf at 2.10 (1.89)", "2 Si at 2.10 (2.18)", "1 Hf at 2.11 (1.91)", "2 Hf at 2.38 (2.48)"], "largest move of a host atom, Å": 0.22, "swelling of the crystal at a fixed number of sites, Å³, from the stress": 7.0, "Bader charge, e": -2.15, "host atoms' median Bader charges, e": {"Hf": 1.38, "Si": -1.38}}, "search": {"starts": 7, "of which ended in this form": 4, "next lowest ends, in r²SCAN": [{"eV higher, in the small cell": 0.29, "nearest atoms": {"Si": 2, "Hf": 2}, "shortest distance, Å": 1.93}]}, "doubts": ["Some of these results are doubtful; see the notes after them."], "notes_on_the_results": {"doubts": ["Defects add very much in this crystal, as they do in semimetals. The value is only the slope at vanishing concentration, with the pure, cold crystal's Fermi level. A whole at.% would shift and blur the bands, and may add far less, as it may at room temperature.", "Spin–orbit coupling, which these values lack, raises the small cell's by 60%."]}}, {"defect": "C bound to a vacancy on the Hf site", "the added resistivity in the dilute limit, in µΩ·cm per at.%, as a mean over directions": {"r²SCAN": 136.0, "PBEsol": 128.0, "RPBE": 133.0, "LAK": 140.0}, "the methods' range, as % of their mean": 9, "that resistivity along each axis, in r²SCAN": {"a": 139.0, "b": 123.0, "c": 148.0}, "that resistivity from the small cell, in r²SCAN": {"relaxed": 140.0, "with the host's atoms left on their sites": 140.0, "relaxed, with spin–orbit coupling": 204.0}, "the relaxed defect, in r²SCAN": {"nearest atoms' distances from it, Å (and those of their sites in the perfect crystal)": ["2 Si at 1.97 (2.21)", "1 Hf at 2.22 (2.10)", "2 Hf at 2.33 (2.45)"], "largest move of a host atom, Å": 0.35, "distance from the site's middle, Å": 1.72, "swelling of the crystal at a fixed number of sites, Å³, from the stress": -0.6, "Bader charge, e": -2.19, "host atoms' median Bader charges, e": {"Hf": 1.38, "Si": -1.38}}, "search": {"starts": 8, "of which ended in this form": 1, "next lowest ends, in r²SCAN": [{"eV higher, in the large cell": 0.08, "nearest atoms": {"Si": 3, "Hf": 1}, "shortest distance, Å": 1.85}, {"eV higher, in the large cell": 0.14, "nearest atoms": {"Si": 2, "Hf": 3}, "shortest distance, Å": 1.96}, {"eV higher, in the small cell": 0.35, "nearest atoms": {"Si": 2, "Hf": 1}, "shortest distance, Å": 1.89}]}, "doubts": ["Some of these results are doubtful; see the notes after them."], "notes_on_the_results": {"doubts": ["Defects add very much in this crystal, as they do in semimetals. The value is only the slope at vanishing concentration, with the pure, cold crystal's Fermi level. A whole at.% would shift and blur the bands, and may add far less, as it may at room temperature.", "Spin–orbit coupling, which these values lack, raises the small cell's by 46%."]}}, {"defect": "C on the Si site", "the added resistivity in the dilute limit, in µΩ·cm per at.%, as a mean over directions": {"r²SCAN": 15.5, "PBEsol": 14.8, "RPBE": 17.1, "LAK": 17.6}, "the methods' range, as % of their mean": 17, "that resistivity along each axis, in r²SCAN": {"a": 15.8, "b": 12.9, "c": 17.7}, "that resistivity from the small cell, in r²SCAN": {"relaxed": 16.1, "with the host's atoms left on their sites": 8.75, "relaxed, with spin–orbit coupling": 21.8}, "the relaxed defect, in r²SCAN": {"nearest atoms' distances from it, Å (and those of their sites in the perfect crystal)": ["1 Hf at 2.29 (2.28)", "2 Hf at 2.40 (2.58)", "2 Hf at 2.53 (2.69)", "2 Si at 2.74 (2.74)"], "largest move of a host atom, Å": 0.18, "distance from the site's middle, Å": 0.43, "swelling of the crystal at a fixed number of sites, Å³, from the stress": -6.8, "Bader charge, e": -1.75, "host atoms' median Bader charges, e": {"Hf": 1.38, "Si": -1.38}}, "search": {"starts": 7, "of which ended in this form": 7}, "doubts": ["Some of these results are doubtful; see the notes after them."], "notes_on_the_results": {"doubts": ["Defects add very much in this crystal, as they do in semimetals. The value is only the slope at vanishing concentration, with the pure, cold crystal's Fermi level. A whole at.% would shift and blur the bands, and may add far less, as it may at room temperature.", "Spin–orbit coupling, which these values lack, raises the small cell's by 35%."]}}], "where it sits": {"about": "Each place's energy over the lowest one's, in eV, with any host atom that it replaces returned to the crystal. Vibrations are left out, and this doesn't say how much dissolves. The energies depend on the host's chemical potentials, and are given at the two outer bounds, where one of its own point defects costs nothing. A compound that forms a second phase first can stop an eV or more short of either. A functional is left out if those defects lack it, or if in it they would form by themselves. A place that is lowest at both bounds is lowest at any composition, and otherwise these don't settle it.", "at the bound that is rich in Hf": {"between the sites": {"r²SCAN": 2.1, "PBEsol": 2.08, "RPBE": 1.81}, "bound to a vacancy on the Hf site": {"r²SCAN": 6.16, "PBEsol": 6.29, "RPBE": 5.4}, "on the Si site": {"r²SCAN": 0.0, "PBEsol": 0.0, "RPBE": 0.0}}, "at the bound that is rich in Si": {"between the sites": {"r²SCAN": 0.0, "PBEsol": 0.0, "RPBE": 0.0}, "bound to a vacancy on the Hf site": {"r²SCAN": 0.14, "PBEsol": 0.43, "RPBE": 0.21}, "on the Si site": {"r²SCAN": 1.83, "PBEsol": 1.71, "RPBE": 1.57}}, "halfway between those": {"between the sites": {"r²SCAN": 0.13, "PBEsol": 0.18, "RPBE": 0.12}, "bound to a vacancy on the Hf site": {"r²SCAN": 2.24, "PBEsol": 2.51, "RPBE": 2.02}, "on the Si site": {"r²SCAN": 0.0, "PBEsol": 0.0, "RPBE": 0.0}}}, "series": ["The resistivity of C between the sites in conductors for wiring (those whose own defects typically add over 60 µΩ·cm per at.%)", "The resistivity of foreign atoms between the sites of HfSi", "The resistivity of C in place of an atom in conductors for wiring (those whose own defects typically add over 60 µΩ·cm per at.%)", "The resistivity of foreign atoms on the Hf site of HfSi", "The resistivity of foreign atoms on the Si site of HfSi"], "structures, in r²SCAN": {"crystal": {"primitive vectors, Å": [[0.0, 3.7706, 0.0], [0.0, 0.0, 5.2267], [6.869, 0.0, 0.0]], "atoms, Å": ["Hf 1.2055 0.9426 1.956", "Hf 5.6635 2.828 3.2708", "Hf 2.229 2.828 4.5693", "Hf 4.64 0.9426 0.6574", "Si 0.2951 0.9426 4.4999", "Si 6.5739 2.828 0.7268", "Si 3.1394 2.828 1.8866", "Si 3.7296 0.9426 3.3401"], "supercell, in primitive vectors": [[-3, 2, 0], [3, 2, 0], [0, -2, -2]]}, "C between the sites": {"place in the crystal, Å": [2.766, 0.943, 0.86], "nearest atoms, from there": ["C 0 0 0", "Si 0.384 1.776 1.044", "Si 0.384 -1.776 1.044", "Hf 2.085 0 -0.262", "Hf -1.765 0 1.161", "Hf -0.547 -1.77 -1.494", "Hf -0.547 1.77 -1.494", "Si 1.012 0 2.6", "Si 1.03 0 -2.835", "Si -2.605 0 -1.619", "Si -3.108 -1.885 -0.141", "Si -3.108 1.885 -0.141", "Hf -1.548 3.718 1.099", "Hf -0.551 1.865 3.694", "Hf -1.548 -3.718 1.099", "Hf -0.551 -1.865 3.694", "Hf 1.881 3.725 -0.19", "Hf 1.881 -3.725 -0.19", "Hf 2.902 1.871 2.381", "Hf 2.902 -1.871 2.381", "Si 3.894 1.918 -0.149", "Si 3.894 -1.918 -0.149", "Hf -1.554 0 -4.114", "Hf 2.927 -1.884 -2.812", "Hf 2.927 1.884 -2.812", "Si -2.521 0 3.716"]}, "C bound to a vacancy on the Hf site": {"place of the site that lost its atom, Å": [1.206, 0.943, 1.956], "nearest atoms, from there": ["C -1.713 0 -0.093", "Si -1.298 -1.632 -1.107", "Si -1.298 1.632 -1.107", "Si 1.841 1.811 -0.054", "Si 1.841 -1.811 -0.054", "Si -0.818 0 2.589", "Si 2.507 0 1.387", "Si -0.831 0 -2.815", "Hf -2.409 -1.735 1.299", "Hf -2.409 1.735 1.299", "Hf 1.04 -1.894 -2.629", "Hf 1.04 1.894 -2.629", "Hf 1.045 1.887 2.639", "Hf 1.045 -1.887 2.639", "Hf 3.454 0 -1.299", "Hf 0.004 3.751 -0.016", "Hf 0.004 -3.751 -0.016", "Hf -3.542 0 -1.344", "Si -0.921 3.727 2.522", "Si -0.921 -3.727 2.522", "Si 2.535 0 -3.842", "Si -1.489 -1.861 4.021", "Si -1.489 1.861 4.021", "Si -0.921 -3.748 -2.67", "Si -0.921 3.748 -2.67", "Si -4.479 0 1.423"]}, "C on the Si site": {"place in the crystal, Å": [0.295, 0.943, 4.5], "nearest atoms, from there": ["C 0.22 0 -0.367", "Si -0.613 -1.877 1.453", "Si -0.613 1.877 1.453", "Hf 1.818 1.751 0.037", "Hf 1.818 -1.751 0.037", "Hf -1.403 -1.759 -1.176", "Hf -1.403 1.759 -1.176", "Hf 0.921 0 -2.542", "Hf 0.887 0 2.627", "Hf -2.534 0 1.387", "Si -3.431 0 -1.143", "Si 3.475 0 -1.177", "Si -0.006 3.747 0.011", "Si -0.006 -3.747 0.011", "Si -0.583 -1.875 -3.764", "Si -0.583 1.875 -3.764", "Si 2.826 -1.885 2.586", "Si 2.826 1.885 2.586", "Si 2.847 1.875 -2.621", "Si 2.847 -1.875 -2.621", "Hf 4.337 0 1.372", "Hf -2.516 0 -3.838", "Hf 0.909 3.756 -2.54", "Hf 0.909 -3.756 -2.54", "Hf -1.508 -1.89 4.004", "Hf -1.508 1.89 4.004"]}}, "run_times": ["r²SCAN relaxation of the perfect crystal in our DFT code (8 atoms): 45 s on 8 vCPUs (AMD EPYC).", "r²SCAN relaxations from several starts, without symmetry, in our DFT code, 4 runs (64 to 65 atoms): 515 to 7,771 s each on 16 vCPUs (AMD EPYC, Intel Xeon 6975P-C, Intel Xeon Platinum 8259CL).", "r²SCAN search for lower electronic states in our DFT code, in which at least one calculation stopped for want of memory: 2,281 s on 16 vCPUs (Intel Xeon Platinum 8488C).", "r²SCAN search for lower electronic states in our DFT code (65 atoms): 33 s on one H100.", "PBEsol stresses of the perfect crystal, for its volume, in our DFT code (8 atoms): 83 s on 8 vCPUs (AMD EPYC).", "PBEsol search for lower electronic states in our DFT code, 3 runs (64 to 65 atoms): 283 to 568 s each on 16 vCPUs (AMD EPYC, AMD EPYC 9755, Intel Xeon 6975P-C).", "RPBE stresses of the perfect crystal, for its volume, in our DFT code (8 atoms): 84 s on 8 vCPUs (AMD EPYC).", "RPBE search for lower electronic states in our DFT code, 3 runs (64 to 65 atoms): 415 to 606 s each on 16 vCPUs (Intel Xeon, Intel Xeon 6975P-C, Intel Xeon Platinum 8488C).", "r²SCAN relaxation in our DFT code, in which at least one calculation stopped for want of memory, 5 runs: 239 to 1,263 s each on 16 vCPUs (AMD EPYC, AMD EPYC 9755, Intel Xeon, Intel Xeon 6975P-C).", "r²SCAN relaxation in our DFT code, 5 runs (192 to 193 atoms): 30 to 47 s each on one H100.", "r²SCAN residual resistivity in our DFT code, in which at least one calculation stopped for want of memory, 2 runs: 387 to 1,163 s each on 16 vCPUs (AMD EPYC, AMD EPYC 9755).", "r²SCAN residual resistivity in our DFT code, 2 runs (192 to 193 atoms): 32 to 43 s each on one H100.", "PBEsol residual resistivity in our DFT code, 2 runs (192 to 193 atoms): 547 to 1,004 s each on 16 vCPUs (AMD EPYC, Intel Xeon 6975P-C).", "RPBE residual resistivity in our DFT code, in which at least one calculation stopped for want of memory, 3 runs: 264 to 655 s each on 16 vCPUs (AMD EPYC 9R45, Intel Xeon, Intel Xeon 6975P-C).", "RPBE residual resistivity in our DFT code, 3 runs (192 to 193 atoms): 28 to 36 s each on one H100.", "LAK stresses of the perfect crystal, for its volume, in our DFT code (8 atoms): 76 s on 8 vCPUs (AMD EPYC).", "LAK residual resistivity in our DFT code, in which at least one calculation stopped for want of memory, 3 runs: 124 to 227 s each on 16 vCPUs (AMD EPYC, Intel Xeon, Intel Xeon 6975P-C).", "LAK residual resistivity in our DFT code, 3 runs (192 to 193 atoms): 34 to 46 s each on one H100.", "r²SCAN residual resistivity in our DFT code, 6 runs (64 to 192 atoms): 273 to 816 s each on 16 vCPUs (AMD EPYC, AMD EPYC 9755, Intel Xeon, Intel Xeon 6975P-C).", "r²SCAN+SOC residual resistivity in our DFT code, in which at least one calculation stopped for want of memory, 3 runs: 90 to 129 s each on 16 vCPUs (AMD EPYC, Intel Xeon).", "r²SCAN+SOC residual resistivity in our DFT code, 3 runs (64 to 65 atoms): 45 to 94 s each on one H100.", "r²SCAN single point on the perfect supercell in our DFT code, 2 runs (64 to 192 atoms): 42 to 104 s each on 16 vCPUs (AMD EPYC).", "PBEsol single point on the perfect supercell in our DFT code (192 atoms): 93 s on 16 vCPUs (AMD EPYC).", "RPBE single point on the perfect supercell in our DFT code (192 atoms): 155 s on 16 vCPUs (Intel Xeon).", "r²SCAN stresses of the perfect crystal, for its volume, in our DFT code (8 atoms): 82 s on 8 vCPUs (Intel Xeon).", "r²SCAN search for lower electronic states in our DFT code, 2 runs (64 atoms): 595 to 998 s each on 16 vCPUs (AMD EPYC, Intel Xeon 6975P-C).", "PBEsol residual resistivity in our DFT code, in which at least one calculation stopped for want of memory: 378 s on 16 vCPUs (AMD EPYC).", "PBEsol residual resistivity in our DFT code (192 atoms): 28 s on one H100."]}